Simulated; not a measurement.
{"formula": "Rb2NiCl6", "space_group": "Fm-3m", "property": "band gap under pressure", "method": {"name": "r²SCAN+U+rVV10 (U = 2.4 eV on Ni), from cells of slightly less and more volume with the shape and atoms relaxed, at 0 K", "program": "dft", "known_error": "In our tests of r²SCAN on nine mostly stiff crystals without moments, the gap's dE/d ln V was on average 1.0 eV from the measured one and its dE/dP 7 meV per GPa, though a soft crystal's error per GPa can be many times that."}, "notes": ["The remaining notes are on the crystal's structure and ground state.", "In a compound of low-spin Fe, Co or Ni without moments, the gap in r²SCAN+U+rVV10 can be too wide as well as too narrow."], "structure": {"cell": {"a": 9.663}, "sites": [["Rb", "8c", 0.25, 0.25, 0.25], ["Ni", "4a", 0, 0, 0], ["Cl", "24e", 0.2311, 0, 0]], "relaxed_in": "r²SCAN+U+rVV10 (U = 2.4 eV on Ni)", "starting_structure": "a calculated one from the Alexandria database"}, "values": {"gap_slope_with_pressure_meV_per_GPa": -80.6, "gap_slope_with_log_volume_eV": 1.59, "least_direct_gap_slope_with_log_volume_eV": 1.51, "hydrostatic_bulk_modulus_GPa": 19.7}, "ground_state": {"method": "r²SCAN+U+rVV10", "program": "dft", "energy_above_hull_meV_per_atom": 75, "band_gap_eV": 0.67, "magnetic_order": "none"}, "notes_on_the_results": {"notes": ["With 2% less and more volume (steps of 0.02 in ln V), and the shape and atoms relaxed, the pressure changes by +0.42 and −0.37 GPa, which is a bulk modulus of 19.7 GPa.", "The r²SCAN+U+rVV10 gap changes by −32 meV when squeezed and by +31 meV when stretched, so dE/d ln V is 1.59 eV and dE/dP is −80.6 meV per GPa.", "The least direct gap changes by −31 meV when squeezed and by +30 meV when stretched, so its dE/d ln V is 1.51 eV and its dE/dP is −76.9 meV per GPa."]}, "run_times": {"this_property": ["r²SCAN+U+rVV10 relaxation in a fixed cell, 3 runs (9 atoms, 6×6×6 k-mesh): from 8 s (2 steps) to 13 s (3 steps) on 16 vCPUs (Intel Xeon), summing to 29 s.", "r²SCAN+U+rVV10 single point with band energies, 3 runs (9 atoms, 6×6×6 k-mesh, bands at 22 k-points): 13 s each on 4 vCPUs (Intel Xeon), summing to 39 s.", "Together these used 10 vCPU-minutes."]}}